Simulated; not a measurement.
{"material": "IrO₂ on GaP(001)", "family": "semiconductors under one contact", "design": {"semiconductor": "GaP", "face": "(001)", "contact": "IrO2"}, "name": "IrO₂ on GaP(001)", "semiconductor": "GaP", "semiconductor_face": "(001)", "contact": "IrO2", "contact_structure": "rutile type", "contact_space_group": "P4_2/mnm", "spin": "none, so any magnetic order is left out", "terminating_element": null, "segregated_element": null, "method": "Periodic cells of alternating semiconductor and contact, each with two interfaces and its own orientation of the contact, which takes the strain. The learned potential PET-MAD chose each cell's endings and arrangement. Our DFT code then relaxed all but the semiconductor's middle in r²SCAN (PAW, 480 eV). A barrier joins r²SCAN's Fermi level to the bulk's HSE06 band edges through the electrostatic potential in that middle, with spin–orbit coupling in the valence edge. It and the interface energy are means of the cell's two interfaces. The interface energy is against the bulk semiconductor and the strained contact, whose strain energy is the learned potential's, at the chemical potentials given, which are in the middle of any range that is left free, and against the pure element for any added atoms. That with no reservoir has each cell at the potentials that favour it least, of those that the two crystals allow. A relaxation has settled once its forces are under 0.12 eV/Å and the next step promises under 0.03 eV, or once they are under 0.35 eV/Å and two steps have gained under 0.03 eV.", "check_against_measurements": {"summary": "The calculated electron barriers were compared with 84 published values, for cleanly laid metals and a few silicides on 16 semiconductors, and their difference between two semiconductors under one contact was 0.42 eV off (root mean square), or 0.38 eV without two partly finished cases. Diamond, SiC, GaN and ZnO were then set aside, as their barriers had been 0.6 to 1.2 eV off in separate checks of changing the contact, and on the other eleven it was 0.30 eV off, against 0.58 eV for predicting none, with barriers that were 0.16 eV too low on average, and nearly 0.4 eV on ZnS, ZnTe and CdTe. The difference between two contacts on one III–V crystal was worse than predicting none, and so was that between two nitrides or other such compounds on Si or Ge. On Ge, counting a later comparison, six of the seven contacts that were calculated under 0.35 eV measure 0.49 to 0.60. The ordered alloys, InAs, GaSb, AlSb, AlP, BP, BAs, BeTe, CdSe, the polar faces of CdS, compound contacts on any of these but Si and Ge, hole barriers, interface energies and the effect of changing the face are unchecked.", "properties": {"electron barrier": {"bar": "missed, with an error in a change of 0.42 eV, against a bar of 0.40 and 1.50 for predicting no change, once two partly finished cases are counted", "least_change_taken_as_resolved": "0.45 eV"}}, "failed": {"a barrier's change between two contacts on one III–V crystal": "an error in a change of 0.22 eV, against a bar of 0.40 and 0.17 for predicting no change", "a barrier's change between two nitrides or other such compounds on Si or Ge": "an error in a change of 0.36 eV, against a bar of 0.40 and 0.26 for predicting no change"}}, "notes": ["every interface is clean and at 0 K; the search lets the outer 3 to 4 Å of each crystal mix, which for a reactive metal can take up most or all of the contact, as that may be only 11 Å thick", "the search is short and can miss the lowest arrangement, and the barriers have no image lowering or band bending", "the k-mesh is shifted to leave out the zone's centre, so states at a band's very edge aren't sampled; a negative barrier means that the Fermi level lies in the band, and its size is rough", "VASP supplied the band edges' small steps from the k-mesh to the true extrema, and the spin–orbit shift"], "caution": "Some of these results are doubtful; see the notes after them.", "electron_barrier_eV": 1.46, "hole_barrier_eV": 0.77, "hse06_band_gap_eV": 2.23, "interface_energy_J_per_m2": -1.68, "interface_energy_with_no_reservoir_J_per_m2": -0.38, "values_are": "means over the cells", "cells_without_a_result": 0, "barrier_standard_error_eV": 0.19, "barrier_standard_error_is": "from these cells' scatter", "chemical_potentials_against_the_elements_eV": {"Ga": -0.53, "P": -0.53, "Ir": -1.42, "O": -0.71}, "cells": [{"contact_face": "(100)", "contact_strains_percent": [7.0, -2.1], "area_angstrom2": 74.3, "formula": "Ga50Ir30O74P45", "electron_barrier_eV": 1.94, "hole_barrier_eV": 0.3, "interface_energy_J_per_m2": -1.95, "rough_electron_barriers_at_the_semiconductors_upper_and_lower_faces_from_the_field_in_its_middle_eV": [2.01, 1.86], "k_mesh": [6, 2, 1], "largest_force_eV_per_angstrom": 0.078, "relaxation_settled": true, "thickest_mixed_layer_angstrom": 2.0, "contact_atoms": 104, "contact_atoms_over_3.6_angstrom_from_the_semiconductors": 61, "structure_from_the_learned_potential": {"lattice_angstrom": [[3.854, 3.854, 0.0], [-11.561, 7.707, 0.0], [2.512, -1.197, 40.683]], "species": ["O", "O", "O", "O", "O", "O", "O", "O", "O", "O", "Ir", "Ir", "Ir", "Ir", "Ir", "O", "O", "O", "O", "O", "O", "O", "O", "O", "O", "Ga", "Ga", "Ga", "Ga", "Ga", "O", "P", "P", "O", "P", "P", "P", "Ga", "Ga", "Ga", "Ga", "Ga", "P", "P", "P", "P", "P", "Ga", "Ga", "Ga", "Ga", "Ga", "P", "P", "P", "P", "P", "Ga", "Ga", "Ga", "Ga", "Ga", "P", "P", "P", "P", "P", "Ga", "Ga", "Ga", "Ga", "Ga", "P", "P", "P", "P", "P", "Ga", "Ga", "Ga", "Ga", "Ga", "P", "P", "P", "P", "P", "Ga", "Ga", "Ga", "Ga", "Ga", "P", "P", "P", "P", "P", "Ga", "Ga", "Ga", "Ga", "Ga", "P", "P", "P", "P", "P", "Ga", "Ga", "Ga", "Ga", "Ga", "P", "P", "P", "P", "P", "O", "O", "Ga", "Ga", "Ga", "Ga", "Ga", "O", "O", "O", "O", "O", "O", "O", "O", "O", "O", "Ir", "Ir", "Ir", "Ir", "Ir", "O", "O", "O", "O", "O", "O", "O", "O", "O", "O", "Ir", "Ir", "Ir", "Ir", "Ir", "O", "O", "O", "O", "O", "O", "O", "O", "O", "O", "Ir", "Ir", "Ir", "Ir", "Ir", "O", "O", "O", "O", "O", "O", "O", "O", "O", "O", "Ir", "Ir", "Ir", "Ir", "Ir", "O", "O", "O", "O", "O", "O", "O", "O", "O", "O", "Ir", "Ir", "Ir", "Ir", "Ir"], "cartesian_positions_angstrom": [[-6.424, 4.732, -15.547], [-5.679, 9.314, -15.561], [-0.303, 3.07, -15.558], [-8.757, 10.032, -15.568], [-3.374, 3.878, -15.517], [-10.722, 8.099, -15.032], [-4.499, 6.663, -14.987], [1.55, 4.969, -14.991], [-7.615, 7.382, -14.965], [-1.46, 5.818, -14.938], [-0.58, 1.642, -14.224], [-2.786, 7.207, -14.187], [-8.997, 8.653, -14.199], [-5.872, 7.975, -14.149], [-3.539, 2.5, -14.152], [-1.772, 2.922, -13.453], [1.168, 2.171, -13.428], [-4.075, 8.504, -13.343], [-4.82, 3.821, -13.291], [-7.281, 9.047, -13.239], [3.006, 4.103, -12.701], [-3.118, 6.261, -12.527], [-9.289, 7.54, -12.527], [-5.946, 7.069, -12.364], [0.356, 5.084, -12.226], [1.329, 3.453, -12.152], [-4.029, 4.762, -11.936], [-7.598, 7.708, -11.61], [-10.925, 7.671, -11.596], [-4.245, 7.684, -11.57], [-2.91, 3.448, -11.188], [0.49, 5.89, -10.824], [0.426, 2.028, -10.376], [-0.902, 5.852, -10.199], [-7.564, 9.65, -10.226], [-7.798, 5.785, -10.207], [-4.194, 5.945, -9.979], [-1.655, 1.874, -9.137], [-2.188, 5.768, -8.843], [-9.445, 9.661, -8.82], [-5.758, 9.613, -8.79], [-6.033, 5.746, -8.709], [-1.913, 3.77, -7.632], [2.009, 3.921, -7.56], [-9.607, 7.723, -7.472], [-1.973, 7.655, -7.434], [-5.842, 7.709, -7.405], [-7.686, 11.579, -6.135], [-3.89, 7.693, -6.101], [-7.736, 7.717, -6.084], [0.017, 3.866, -6.207], [-3.827, 3.832, -6.169], [0.0, 1.927, -4.769], [-7.708, 5.781, -4.769], [-7.708, 9.634, -4.769], [0.0, 5.781, -4.769], [-3.854, 5.781, -4.769], [-5.781, 9.634, -3.406], [-1.927, 5.781, -3.406], [-5.781, 5.781, -3.406], [1.927, 1.927, -3.406], [-1.927, 1.927, -3.406], [-9.634, 7.708, -2.044], [-1.927, 7.708, -2.044], [-5.781, 7.708, -2.044], [1.927, 3.854, -2.044], [-1.927, 3.854, -2.044], [-3.854, 7.708, -0.681], [0.0, 3.854, -0.681], [-3.854, 3.854, -0.681], [-7.708, 7.708, -0.681], [3.854, 3.854, -0.681], [-7.708, 5.781, 0.681], [0.0, 5.781, 0.681], [-3.854, 5.781, 0.681], [-7.708, 9.634, 0.681], [0.0, 1.927, 0.681], [-1.927, 5.781, 2.044], [-9.634, 9.634, 2.044], [-1.927, 1.927, 2.044], [-5.781, 5.781, 2.044], [-5.781, 9.634, 2.044], [-1.927, 7.708, 3.406], [1.927, 3.854, 3.406], [-1.927, 3.854, 3.406], [-5.781, 7.708, 3.406], [-9.634, 7.708, 3.406], [0.0, 3.854, 4.769], [-7.708, 7.708, 4.769], [3.854, 3.854, 4.769], [-3.854, 3.854, 4.769], [-3.854, 7.708, 4.769], [-0.014, 5.764, 6.148], [-7.744, 9.641, 6.116], [-0.023, 1.921, 6.163], [-3.834, 5.772, 6.123], [-7.674, 5.797, 6.09], [-5.77, 9.678, 7.377], [-5.756, 5.817, 7.473], [1.911, 1.937, 7.544], [-1.936, 5.736, 7.543], [-1.964, 1.903, 7.559], [-5.688, 7.814, 8.743], [-5.766, 3.882, 8.811], [-9.606, 7.65, 8.822], [-1.983, 3.806, 8.949], [1.893, 3.83, 8.956], [-7.607, 7.698, 10.06], [-3.794, 7.61, 10.18], [-7.659, 11.518, 10.233], [-3.945, 3.765, 10.336], [-0.062, 3.811, 10.391], [-0.717, 5.732, 11.516], [-7.623, 9.521, 11.521], [-4.347, 5.834, 11.563], [0.166, 1.798, 11.641], [-6.592, 6.234, 11.711], [-3.413, 8.664, 11.739], [-6.283, 9.182, 12.268], [-9.347, 9.524, 13.21], [-3.442, 6.702, 13.672], [-6.529, 7.648, 13.684], [-0.942, 1.446, 13.69], [-0.274, 5.984, 13.724], [-1.7, 7.183, 14.163], [-2.371, 2.517, 14.236], [-4.758, 7.881, 14.271], [-7.994, 8.66, 14.34], [2.58, 3.528, 14.429], [0.728, 1.742, 14.435], [-3.58, 5.137, 14.692], [-0.48, 4.405, 14.713], [-9.75, 6.585, 14.745], [-6.699, 5.985, 14.76], [-7.588, 10.133, 15.632], [-5.329, 4.752, 15.626], [-4.562, 9.366, 15.644], [-2.207, 3.988, 15.653], [0.887, 3.249, 15.691], [-3.95, 3.499, 16.472], [-3.169, 8.119, 16.502], [-6.273, 8.899, 16.532], [-0.826, 2.797, 16.556], [-9.31, 9.751, 16.56], [-11.247, 7.789, 16.914], [1.102, 4.735, 16.943], [-1.999, 5.444, 16.939], [-5.087, 6.193, 16.936], [-8.189, 6.974, 16.941], [-1.043, 1.308, 17.821], [-9.537, 8.232, 17.805], [-0.28, 5.918, 17.81], [-3.368, 6.665, 17.801], [-6.464, 7.426, 17.806], [-7.821, 8.673, 18.681], [-4.743, 7.9, 18.662], [0.669, 1.758, 18.69], [-2.418, 2.535, 18.687], [-1.655, 7.143, 18.672], [2.59, 3.682, 19.11], [-9.753, 6.749, 19.096], [-0.486, 4.46, 19.123], [-3.573, 5.214, 19.115], [-6.663, 5.973, 19.102], [-7.612, 10.143, 19.974], [-4.532, 9.364, 19.964], [0.876, 3.219, 19.991], [-2.204, 3.99, 19.992], [-5.293, 4.747, 19.975], [-9.328, 9.677, 20.844], [-6.249, 8.897, 20.824], [-0.842, 2.748, 20.854], [-3.926, 3.517, 20.844], [-3.161, 8.132, 20.826], [-11.265, 7.749, 21.288], [-8.179, 6.966, 21.276], [1.082, 4.678, 21.303], [-1.991, 5.446, 21.303], [-5.079, 6.203, 21.282], [-1.057, 1.292, 22.166], [-9.545, 8.213, 22.143], [-0.273, 5.928, 22.166], [-3.359, 6.692, 22.145], [-6.454, 7.443, 22.128], [-7.818, 8.675, 22.979], [-4.734, 7.927, 22.972], [0.664, 1.765, 23.013], [-2.409, 2.562, 23.021], [-1.638, 7.19, 23.001], [2.581, 3.683, 23.486], [-9.761, 6.762, 23.465], [-0.464, 4.488, 23.51], [-3.551, 5.277, 23.497], [-6.652, 6.014, 23.469], [-7.627, 10.096, 24.307], [-4.526, 9.358, 24.303], [0.874, 3.199, 24.361], [-2.19, 4.015, 24.346], [-5.281, 4.782, 24.333]]}, "structure_relaxed_in_r2scan": {"lattice_angstrom": [[3.854, 3.854, 0.0], [-11.561, 7.707, 0.0], [2.513, -1.202, 40.624]], "species": ["O", "O", "O", "O", "O", "O", "O", "O", "O", "O", "Ir", "Ir", "Ir", "Ir", "Ir", "O", "O", "O", "O", "O", "O", "O", "O", "O", "O", "Ga", "Ga", "Ga", "Ga", "Ga", "O", "P", "P", "O", "P", "P", "P", "Ga", "Ga", "Ga", "Ga", "Ga", "P", "P", "P", "P", "P", "Ga", "Ga", "Ga", "Ga", "Ga", "P", "P", "P", "P", "P", "Ga", "Ga", "Ga", "Ga", "Ga", "P", "P", "P", "P", "P", "Ga", "Ga", "Ga", "Ga", "Ga", "P", "P", "P", "P", "P", "Ga", "Ga", "Ga", "Ga", "Ga", "P", "P", "P", "P", "P", "Ga", "Ga", "Ga", "Ga", "Ga", "P", "P", "P", "P", "P", "Ga", "Ga", "Ga", "Ga", "Ga", "P", "P", "P", "P", "P", "Ga", "Ga", "Ga", "Ga", "Ga", "P", "P", "P", "P", "P", "O", "O", "Ga", "Ga", "Ga", "Ga", "Ga", "O", "O", "O", "O", "O", "O", "O", "O", "O", "O", "Ir", "Ir", "Ir", "Ir", "Ir", "O", "O", "O", "O", "O", "O", "O", "O", "O", "O", "Ir", "Ir", "Ir", "Ir", "Ir", "O", "O", "O", "O", "O", "O", "O", "O", "O", "O", "Ir", "Ir", "Ir", "Ir", "Ir", "O", "O", "O", "O", "O", "O", "O", "O", "O", "O", "Ir", "Ir", "Ir", "Ir", "Ir", "O", "O", "O", "O", "O", "O", "O", "O", "O", "O", "Ir", "Ir", "Ir", "Ir", "Ir"], "cartesian_positions_angstrom": [[-6.421, 4.748, -15.533], [-5.686, 9.328, -15.543], [-0.301, 3.082, -15.541], [-8.761, 10.041, -15.557], [-3.37, 3.89, -15.507], [-10.734, 8.118, -15.006], [-4.502, 6.682, -14.974], [1.559, 4.984, -14.977], [-7.627, 7.397, -14.948], [-1.458, 5.838, -14.919], [-0.58, 1.649, -14.208], [-2.793, 7.208, -14.192], [-8.994, 8.655, -14.191], [-5.881, 7.966, -14.154], [-3.545, 2.489, -14.146], [-1.789, 2.934, -13.458], [1.178, 2.188, -13.434], [-4.087, 8.507, -13.351], [-4.833, 3.829, -13.313], [-7.272, 9.086, -13.249], [3.0, 4.117, -12.699], [-3.109, 6.256, -12.535], [-9.282, 7.557, -12.518], [-5.966, 7.08, -12.367], [0.353, 5.085, -12.232], [1.327, 3.452, -12.125], [-4.023, 4.755, -11.944], [-7.595, 7.732, -11.6], [-10.929, 7.66, -11.601], [-4.24, 7.67, -11.582], [-2.902, 3.446, -11.209], [0.482, 5.898, -10.825], [0.426, 2.011, -10.372], [-0.923, 5.893, -10.231], [-7.567, 9.656, -10.214], [-7.794, 5.775, -10.229], [-4.2, 5.933, -9.981], [-1.66, 1.873, -9.121], [-2.186, 5.765, -8.85], [-9.448, 9.657, -8.805], [-5.744, 9.611, -8.786], [-6.043, 5.737, -8.704], [-1.914, 3.774, -7.632], [2.009, 3.918, -7.553], [-9.6, 7.718, -7.472], [-1.975, 7.646, -7.438], [-5.834, 7.701, -7.416], [-7.68, 11.576, -6.127], [-3.888, 7.691, -6.096], [-7.725, 7.717, -6.08], [0.013, 3.864, -6.196], [-3.833, 3.833, -6.164], [0.0, 1.927, -4.769], [-7.708, 5.781, -4.769], [-7.708, 9.634, -4.769], [0.0, 5.781, -4.769], [-3.854, 5.781, -4.769], [-5.781, 9.634, -3.406], [-1.927, 5.781, -3.406], [-5.781, 5.781, -3.406], [1.927, 1.927, -3.406], [-1.927, 1.927, -3.406], [-9.634, 7.708, -2.044], [-1.927, 7.708, -2.044], [-5.781, 7.708, -2.044], [1.927, 3.854, -2.044], [-1.927, 3.854, -2.044], [-3.854, 7.708, -0.681], [0.0, 3.854, -0.681], [-3.854, 3.854, -0.681], [-7.708, 7.708, -0.681], [3.854, 3.854, -0.681], [-7.708, 5.781, 0.681], [0.0, 5.781, 0.681], [-3.854, 5.781, 0.681], [-7.708, 9.634, 0.681], [0.0, 1.927, 0.681], [-1.927, 5.781, 2.044], [-9.634, 9.634, 2.044], [-1.927, 1.927, 2.044], [-5.781, 5.781, 2.044], [-5.781, 9.634, 2.044], [-1.927, 7.708, 3.406], [1.927, 3.854, 3.406], [-1.927, 3.854, 3.406], [-5.781, 7.708, 3.406], [-9.634, 7.708, 3.406], [0.0, 3.854, 4.769], [-7.708, 7.708, 4.769], [3.854, 3.854, 4.769], [-3.854, 3.854, 4.769], [-3.854, 7.708, 4.769], [-0.013, 5.764, 6.152], [-7.743, 9.637, 6.119], [-0.024, 1.918, 6.166], [-3.837, 5.774, 6.132], [-7.677, 5.795, 6.097], [-5.772, 9.666, 7.383], [-5.764, 5.808, 7.479], [1.91, 1.925, 7.538], [-1.934, 5.731, 7.54], [-1.963, 1.895, 7.557], [-5.706, 7.807, 8.761], [-5.774, 3.874, 8.827], [-9.614, 7.638, 8.832], [-1.984, 3.801, 8.955], [1.888, 3.815, 8.956], [-7.625, 7.697, 10.076], [-3.816, 7.594, 10.181], [-7.672, 11.482, 10.229], [-3.948, 3.756, 10.338], [-0.063, 3.794, 10.377], [-0.722, 5.711, 11.52], [-7.625, 9.512, 11.547], [-4.372, 5.826, 11.586], [0.158, 1.776, 11.633], [-6.602, 6.209, 11.72], [-3.413, 8.63, 11.759], [-6.263, 9.174, 12.28], [-9.342, 9.508, 13.215], [-3.438, 6.721, 13.646], [-6.521, 7.658, 13.649], [-0.95, 1.447, 13.668], [-0.269, 5.996, 13.718], [-1.695, 7.188, 14.188], [-2.367, 2.535, 14.25], [-4.766, 7.882, 14.302], [-7.968, 8.66, 14.374], [2.596, 3.54, 14.458], [0.718, 1.772, 14.438], [-3.572, 5.171, 14.74], [-0.472, 4.44, 14.763], [-9.745, 6.627, 14.773], [-6.69, 5.996, 14.805], [-7.566, 10.137, 15.645], [-5.324, 4.755, 15.636], [-4.556, 9.369, 15.658], [-2.203, 3.997, 15.662], [0.895, 3.262, 15.687], [-3.944, 3.507, 16.469], [-3.17, 8.136, 16.501], [-6.257, 8.899, 16.527], [-0.822, 2.809, 16.555], [-9.298, 9.762, 16.537], [-11.236, 7.8, 16.924], [1.107, 4.741, 16.954], [-2.0, 5.453, 16.955], [-5.088, 6.195, 16.956], [-8.183, 6.978, 16.956], [-1.037, 1.32, 17.814], [-9.526, 8.251, 17.798], [-0.274, 5.93, 17.808], [-3.366, 6.679, 17.8], [-6.458, 7.437, 17.808], [-7.806, 8.689, 18.663], [-4.733, 7.909, 18.653], [0.684, 1.77, 18.67], [-2.408, 2.545, 18.673], [-1.647, 7.151, 18.657], [2.6, 3.7, 19.111], [-9.739, 6.769, 19.098], [-0.475, 4.474, 19.13], [-3.564, 5.223, 19.118], [-6.652, 5.983, 19.108], [-7.605, 10.158, 19.961], [-4.526, 9.377, 19.955], [0.882, 3.231, 19.979], [-2.199, 3.998, 19.982], [-5.288, 4.754, 19.966], [-9.325, 9.688, 20.822], [-6.25, 8.909, 20.803], [-0.84, 2.756, 20.835], [-3.926, 3.522, 20.826], [-3.163, 8.14, 20.807], [-11.266, 7.76, 21.279], [-8.18, 6.977, 21.264], [1.08, 4.685, 21.295], [-1.993, 5.451, 21.294], [-5.08, 6.209, 21.272], [-1.052, 1.301, 22.144], [-9.54, 8.224, 22.119], [-0.27, 5.933, 22.147], [-3.356, 6.698, 22.123], [-6.45, 7.45, 22.109], [-7.811, 8.682, 22.948], [-4.726, 7.929, 22.949], [0.674, 1.773, 22.98], [-2.402, 2.566, 22.992], [-1.631, 7.19, 22.976], [2.591, 3.692, 23.462], [-9.755, 6.767, 23.437], [-0.456, 4.49, 23.488], [-3.547, 5.282, 23.471], [-6.653, 6.019, 23.447], [-7.625, 10.107, 24.272], [-4.528, 9.375, 24.273], [0.88, 3.211, 24.327], [-2.19, 4.026, 24.313], [-5.282, 4.796, 24.302]]}}, {"contact_face": "(100)", "contact_strains_percent": [5.3, -0.6], "area_angstrom2": 89.1, "formula": "Ga60Ir30O76P54", "electron_barrier_eV": 1.24, "hole_barrier_eV": 0.99, "interface_energy_J_per_m2": -1.63, "k_mesh": [4, 2, 1], "largest_force_eV_per_angstrom": 0.116, "relaxation_settled": true, "thickest_mixed_layer_angstrom": 2.6, "contact_atoms": 106, "contact_atoms_over_3.6_angstrom_from_the_semiconductors": 54, "structure_from_the_learned_potential": {"lattice_angstrom": [[7.707, 0.0, 0.0], [0.0, 11.561, 0.0], [0.096, 2.148, 38.522]], "species": ["O", "O", "O", "O", "O", "O", "O", "O", "O", "O", "O", "O", "Ir", "Ir", "Ir", "Ir", "Ir", "Ir", "O", "O", "O", "O", "O", "O", "O", "O", "O", "O", "Ga", "O", "O", "Ga", "Ga", "Ga", "Ga", "Ga", "P", "O", "P", "O", "P", "P", "P", "P", "Ga", "Ga", "Ga", "Ga", "Ga", "Ga", "P", "P", "P", "P", "P", "P", "Ga", "Ga", "Ga", "Ga", "Ga", "Ga", "P", "P", "P", "P", "P", "P", "Ga", "Ga", "Ga", "Ga", "Ga", "Ga", "P", "P", "P", "P", "P", "P", "Ga", "Ga", "Ga", "Ga", "Ga", "Ga", "P", "P", "P", "P", "P", "P", "Ga", "Ga", "Ga", "Ga", "Ga", "Ga", "P", "P", "P", "P", "P", "P", "Ga", "Ga", "Ga", "Ga", "Ga", "Ga", "P", "P", "P", "P", "P", "P", "Ga", "Ga", "Ga", "Ga", "Ga", "Ga", "P", "P", "P", "P", "P", "P", "Ga", "Ga", "Ga", "Ga", "Ga", "Ga", "O", "P", "P", "P", "P", "P", "O", "P", "Ga", "Ga", "Ga", "Ga", "Ga", "Ga", "O", "O", "O", "O", "O", "O", "O", "O", "O", "O", "O", "O", "Ir", "Ir", "Ir", "Ir", "Ir", "Ir", "O", "O", "O", "O", "O", "O", "O", "O", "O", "O", "O", "O", "Ir", "Ir", "Ir", "Ir", "Ir", "Ir", "O", "O", "O", "O", "O", "O", "O", "O", "O", "O", "O", "O", "Ir", "Ir", "Ir", "Ir", "Ir", "Ir", "O", "O", "O", "O", "O", "O", "O", "O", "O", "O", "O", "O", "Ir", "Ir", "Ir", "Ir", "Ir", "Ir"], "cartesian_positions_angstrom": [[0.489, 5.95, -15.509], [3.067, 4.055, -15.485], [5.642, 2.079, -15.445], [3.049, 9.815, -15.388], [5.647, 7.879, -15.404], [0.538, 0.169, -15.312], [0.475, 3.076, -14.945], [5.6, 4.999, -14.953], [3.074, 6.963, -14.888], [0.505, 8.829, -14.861], [5.718, 10.756, -14.835], [3.135, 1.163, -14.854], [6.375, 3.332, -14.133], [1.236, 7.069, -14.125], [3.889, 10.998, -14.076], [3.76, 5.233, -14.13], [6.424, 8.994, -14.014], [1.353, 1.466, -13.999], [1.971, 5.454, -13.318], [4.506, 3.514, -13.344], [4.563, 9.257, -13.23], [7.117, 7.27, -13.204], [7.232, 1.734, -13.182], [2.217, 11.479, -12.912], [6.938, 4.426, -12.714], [4.779, 0.442, -12.543], [1.853, 2.756, -12.465], [1.755, 8.047, -12.448], [6.577, 0.294, -12.294], [7.12, 10.064, -12.151], [4.134, 6.444, -12.101], [3.537, 8.246, -12.103], [3.505, 3.302, -11.825], [0.392, 3.623, -11.613], [0.187, 7.352, -11.512], [3.34, 0.077, -11.374], [3.767, 5.458, -10.86], [7.461, 0.56, -10.673], [7.384, 9.414, -10.614], [5.119, 5.143, -10.171], [3.607, 9.623, -10.235], [0.354, 5.552, -10.158], [3.712, 1.899, -10.011], [7.582, 2.002, -9.986], [1.636, 9.692, -9.02], [5.629, 9.626, -9.009], [2.236, 5.901, -8.947], [6.192, 5.669, -8.758], [5.664, 1.986, -8.699], [1.822, 2.007, -8.676], [5.796, 7.698, -7.6], [1.928, 7.782, -7.569], [5.725, 11.5, -7.529], [1.824, 11.537, -7.504], [2.021, 3.983, -7.463], [5.836, 3.86, -7.344], [3.798, -0.025, -6.158], [3.879, 3.866, -6.071], [3.86, 7.723, -6.172], [-0.065, -0.012, -6.128], [0.093, 3.867, -6.088], [0.007, 7.703, -6.164], [3.854, 1.927, -4.769], [3.854, 5.781, -4.769], [3.854, 9.634, -4.769], [0.0, 1.927, -4.769], [0.0, 5.781, -4.769], [0.0, 9.634, -4.769], [5.781, 9.634, -3.406], [5.781, 1.927, -3.406], [5.781, 5.781, -3.406], [1.927, 9.634, -3.406], [1.927, 1.927, -3.406], [1.927, 5.781, -3.406], [5.781, 0.0, -2.044], [5.781, 3.854, -2.044], [5.781, 7.708, -2.044], [1.927, 0.0, -2.044], [1.927, 3.854, -2.044], [1.927, 7.708, -2.044], [0.0, 7.708, -0.681], [0.0, 0.0, -0.681], [0.0, 3.854, -0.681], [3.854, 7.708, -0.681], [3.854, 0.0, -0.681], [3.854, 3.854, -0.681], [0.0, 9.634, 0.681], [0.0, 1.927, 0.681], [0.0, 5.781, 0.681], [3.854, 9.634, 0.681], [3.854, 1.927, 0.681], [3.854, 5.781, 0.681], [1.927, 5.781, 2.044], [1.927, 9.634, 2.044], [1.927, 1.927, 2.044], [5.781, 5.781, 2.044], [5.781, 9.634, 2.044], [5.781, 1.927, 2.044], [1.927, 7.708, 3.406], [1.927, 0.0, 3.406], [1.927, 3.854, 3.406], [5.781, 7.708, 3.406], [5.781, 0.0, 3.406], [5.781, 3.854, 3.406], [3.854, 3.854, 4.769], [3.854, 7.708, 4.769], [3.854, 0.0, 4.769], [7.708, 3.854, 4.769], [7.708, 7.708, 4.769], [7.708, 0.0, 4.769], [3.828, 5.771, 6.123], [3.822, 9.649, 6.124], [3.903, 1.925, 6.15], [7.701, 5.785, 6.126], [7.692, 9.636, 6.148], [7.734, 1.918, 6.116], [5.764, 5.692, 7.456], [5.736, 9.642, 7.485], [1.949, 1.865, 7.476], [1.907, 5.807, 7.506], [1.916, 9.709, 7.514], [5.854, 1.971, 7.526], [2.014, 3.809, 8.751], [5.573, 7.618, 8.753], [5.779, 0.022, 8.839], [1.847, 7.797, 8.875], [5.941, 3.89, 8.962], [1.93, 11.566, 8.98], [7.481, 7.877, 10.006], [3.901, 3.692, 10.147], [7.624, 0.208, 10.278], [3.75, 7.678, 10.307], [3.931, 0.157, 10.304], [0.286, 3.774, 10.315], [0.307, 6.776, 11.406], [3.442, 5.581, 11.48], [4.287, 9.674, 11.55], [6.505, 9.273, 11.692], [0.138, 1.975, 11.717], [4.098, 2.005, 11.726], [7.356, 10.59, 11.75], [1.193, 5.525, 11.807], [2.162, 1.813, 13.142], [6.616, 2.514, 13.696], [4.055, 4.673, 13.755], [3.915, 10.37, 13.876], [6.565, 8.468, 13.922], [1.399, 6.422, 13.992], [5.799, 4.204, 14.14], [3.094, 0.444, 14.203], [0.631, 8.069, 14.316], [0.699, 2.399, 14.338], [3.169, 6.172, 14.432], [5.665, 10.044, 14.439], [3.088, 3.216, 14.585], [5.688, 7.066, 14.76], [5.744, 1.282, 14.77], [3.095, 9.026, 14.831], [0.513, 10.821, 14.847], [0.545, 5.125, 14.924], [3.947, 1.601, 15.686], [6.483, 5.426, 15.744], [6.551, 11.243, 15.762], [1.348, 9.33, 15.775], [3.944, 7.407, 15.788], [1.377, 3.522, 15.774], [4.704, 5.708, 16.589], [4.728, 11.529, 16.584], [2.188, 1.87, 16.582], [2.159, 7.642, 16.625], [7.29, 3.768, 16.611], [7.285, 9.57, 16.635], [4.733, 2.83, 17.023], [7.278, 6.663, 17.058], [7.326, 0.911, 17.053], [4.739, 8.634, 17.07], [2.159, 10.545, 17.06], [2.162, 4.745, 17.095], [1.388, 0.654, 17.911], [1.366, 6.405, 17.927], [6.505, 2.553, 17.912], [3.946, 10.293, 17.913], [6.503, 8.342, 17.933], [3.938, 4.485, 17.92], [0.579, 8.08, 18.777], [0.584, 2.304, 18.772], [5.723, 10.026, 18.78], [3.146, 6.15, 18.782], [5.715, 4.209, 18.77], [3.157, 0.387, 18.778], [0.589, 10.99, 19.238], [0.576, 5.178, 19.243], [5.722, 1.339, 19.244], [3.157, 9.058, 19.232], [5.714, 7.11, 19.234], [3.157, 3.255, 19.248], [1.374, 9.318, 20.088], [1.371, 3.515, 20.101], [6.518, 11.244, 20.102], [3.936, 7.383, 20.087], [6.499, 5.435, 20.085], [3.944, 1.595, 20.108], [7.297, 9.576, 20.938], [7.3, 3.771, 20.944], [4.734, 11.498, 20.952], [2.154, 7.645, 20.917], [4.717, 5.696, 20.925], [2.157, 1.854, 20.972], [2.152, 10.534, 21.432], [2.156, 4.727, 21.425], [7.306, 0.892, 21.447], [4.71, 8.616, 21.414], [7.275, 6.667, 21.392], [4.742, 2.791, 21.444], [1.369, 0.643, 22.318], [1.359, 6.423, 22.231], [6.542, 2.561, 22.298], [3.942, 10.3, 22.281], [6.495, 8.345, 22.249], [3.952, 4.475, 22.266]]}, "structure_relaxed_in_r2scan": {"lattice_angstrom": [[7.707, 0.0, 0.0], [0.0, 11.561, 0.0], [0.099, 2.174, 38.5]], "species": ["O", "O", "O", "O", "O", "O", "O", "O", "O", "O", "O", "O", "Ir", "Ir", "Ir", "Ir", "Ir", "Ir", "O", "O", "O", "O", "O", "O", "O", "O", "O", "O", "Ga", "O", "O", "Ga", "Ga", "Ga", "Ga", "Ga", "P", "O", "P", "O", "P", "P", "P", "P", "Ga", "Ga", "Ga", "Ga", "Ga", "Ga", "P", "P", "P", "P", "P", "P", "Ga", "Ga", "Ga", "Ga", "Ga", "Ga", "P", "P", "P", "P", "P", "P", "Ga", "Ga", "Ga", "Ga", "Ga", "Ga", "P", "P", "P", "P", "P", "P", "Ga", "Ga", "Ga", "Ga", "Ga", "Ga", "P", "P", "P", "P", "P", "P", "Ga", "Ga", "Ga", "Ga", "Ga", "Ga", "P", "P", "P", "P", "P", "P", "Ga", "Ga", "Ga", "Ga", "Ga", "Ga", "P", "P", "P", "P", "P", "P", "Ga", "Ga", "Ga", "Ga", "Ga", "Ga", "P", "P", "P", "P", "P", "P", "Ga", "Ga", "Ga", "Ga", "Ga", "Ga", "O", "P", "P", "P", "P", "P", "O", "P", "Ga", "Ga", "Ga", "Ga", "Ga", "Ga", "O", "O", "O", "O", "O", "O", "O", "O", "O", "O", "O", "O", "Ir", "Ir", "Ir", "Ir", "Ir", "Ir", "O", "O", "O", "O", "O", "O", "O", "O", "O", "O", "O", "O", "Ir", "Ir", "Ir", "Ir", "Ir", "Ir", "O", "O", "O", "O", "O", "O", "O", "O", "O", "O", "O", "O", "Ir", "Ir", "Ir", "Ir", "Ir", "Ir", "O", "O", "O", "O", "O", "O", "O", "O", "O", "O", "O", "O", "Ir", "Ir", "Ir", "Ir", "Ir", "Ir"], "cartesian_positions_angstrom": [[0.507, 5.922, -15.508], [3.064, 4.012, -15.474], [5.644, 2.05, -15.438], [3.058, 9.792, -15.389], [5.662, 7.87, -15.42], [0.538, 0.141, -15.318], [0.467, 3.059, -14.946], [5.606, 4.98, -14.945], [3.089, 6.948, -14.882], [0.517, 8.796, -14.852], [5.71, 10.731, -14.837], [3.139, 1.136, -14.844], [6.377, 3.315, -14.151], [1.251, 7.061, -14.132], [3.892, 10.983, -14.071], [3.772, 5.215, -14.148], [6.436, 8.978, -14.021], [1.347, 1.448, -14.017], [1.994, 5.44, -13.332], [4.514, 3.484, -13.364], [4.568, 9.238, -13.253], [7.12, 7.244, -13.221], [7.229, 1.718, -13.189], [2.199, 11.455, -12.92], [6.934, 4.411, -12.722], [4.784, 0.424, -12.546], [1.856, 2.734, -12.478], [1.768, 8.04, -12.442], [6.581, 0.279, -12.301], [7.116, 10.049, -12.141], [4.154, 6.489, -12.03], [3.542, 8.274, -12.088], [3.485, 3.35, -11.858], [0.392, 3.594, -11.635], [0.199, 7.342, -11.538], [3.323, 0.104, -11.396], [3.792, 5.464, -10.844], [7.447, 0.538, -10.669], [7.374, 9.391, -10.613], [5.13, 5.112, -10.156], [3.61, 9.652, -10.233], [0.362, 5.526, -10.18], [3.713, 1.93, -10.031], [7.579, 1.993, -10.005], [1.635, 9.689, -9.024], [5.631, 9.661, -9.014], [2.237, 5.898, -8.96], [6.212, 5.675, -8.767], [5.665, 2.003, -8.714], [1.815, 2.013, -8.694], [5.79, 7.71, -7.614], [1.909, 7.781, -7.573], [5.724, 11.524, -7.526], [1.825, 11.543, -7.511], [2.018, 3.984, -7.47], [5.834, 3.869, -7.341], [3.796, -0.026, -6.162], [3.875, 3.867, -6.076], [3.853, 7.727, -6.182], [-0.064, -0.01, -6.133], [0.092, 3.865, -6.092], [-0.004, 7.704, -6.169], [3.854, 1.927, -4.769], [3.854, 5.781, -4.769], [3.854, 9.634, -4.769], [0.0, 1.927, -4.769], [0.0, 5.781, -4.769], [0.0, 9.634, -4.769], [5.781, 9.634, -3.406], [5.781, 1.927, -3.406], [5.781, 5.781, -3.406], [1.927, 9.634, -3.406], [1.927, 1.927, -3.406], [1.927, 5.781, -3.406], [5.781, 0.0, -2.044], [5.781, 3.854, -2.044], [5.781, 7.708, -2.044], [1.927, 0.0, -2.044], [1.927, 3.854, -2.044], [1.927, 7.708, -2.044], [0.0, 7.708, -0.681], [0.0, 0.0, -0.681], [0.0, 3.854, -0.681], [3.854, 7.708, -0.681], [3.854, 0.0, -0.681], [3.854, 3.854, -0.681], [0.0, 9.634, 0.681], [0.0, 1.927, 0.681], [0.0, 5.781, 0.681], [3.854, 9.634, 0.681], [3.854, 1.927, 0.681], [3.854, 5.781, 0.681], [1.927, 5.781, 2.044], [1.927, 9.634, 2.044], [1.927, 1.927, 2.044], [5.781, 5.781, 2.044], [5.781, 9.634, 2.044], [5.781, 1.927, 2.044], [1.927, 7.708, 3.406], [1.927, 0.0, 3.406], [1.927, 3.854, 3.406], [5.781, 7.708, 3.406], [5.781, 0.0, 3.406], [5.781, 3.854, 3.406], [3.854, 3.854, 4.769], [3.854, 7.708, 4.769], [3.854, 0.0, 4.769], [7.708, 3.854, 4.769], [7.708, 7.708, 4.769], [7.708, 0.0, 4.769], [3.825, 5.771, 6.121], [3.822, 9.649, 6.122], [3.895, 1.926, 6.154], [7.696, 5.787, 6.13], [7.686, 9.635, 6.154], [7.73, 1.918, 6.121], [5.754, 5.69, 7.461], [5.726, 9.638, 7.493], [1.941, 1.863, 7.488], [1.905, 5.804, 7.506], [1.92, 9.708, 7.511], [5.846, 1.969, 7.532], [2.005, 3.814, 8.757], [5.554, 7.614, 8.764], [5.772, 0.018, 8.845], [1.852, 7.797, 8.871], [5.934, 3.89, 8.968], [1.922, 11.562, 8.986], [7.476, 7.898, 9.984], [3.89, 3.689, 10.149], [7.614, 0.212, 10.285], [3.735, 7.677, 10.337], [3.925, 0.156, 10.312], [0.279, 3.778, 10.324], [0.309, 6.811, 11.382], [3.414, 5.561, 11.501], [4.287, 9.681, 11.568], [6.504, 9.276, 11.686], [0.141, 1.976, 11.72], [4.089, 2.007, 11.736], [7.341, 10.6, 11.758], [1.156, 5.552, 11.814], [2.159, 1.799, 13.185], [6.621, 2.504, 13.702], [4.062, 4.662, 13.776], [3.937, 10.359, 13.893], [6.564, 8.444, 13.92], [1.411, 6.421, 14.01], [5.809, 4.197, 14.152], [3.123, 0.432, 14.21], [0.63, 8.066, 14.308], [0.701, 2.403, 14.349], [3.179, 6.176, 14.428], [5.692, 10.021, 14.442], [3.094, 3.207, 14.607], [5.698, 7.053, 14.776], [5.756, 1.28, 14.788], [3.116, 9.022, 14.852], [0.55, 10.874, 14.895], [0.57, 5.125, 14.953], [3.958, 1.592, 15.695], [6.496, 5.414, 15.759], [6.561, 11.23, 15.771], [1.35, 9.323, 15.782], [3.95, 7.398, 15.794], [1.387, 3.519, 15.792], [4.707, 5.7, 16.582], [4.738, 11.516, 16.571], [2.189, 1.861, 16.57], [2.16, 7.644, 16.617], [7.294, 3.758, 16.622], [7.282, 9.556, 16.627], [4.738, 2.832, 17.027], [7.277, 6.658, 17.081], [7.324, 0.914, 17.065], [4.737, 8.633, 17.085], [2.16, 10.549, 17.076], [2.162, 4.755, 17.108], [1.394, 0.655, 17.913], [1.374, 6.41, 17.934], [6.51, 2.552, 17.919], [3.955, 10.29, 17.915], [6.506, 8.342, 17.936], [3.942, 4.487, 17.92], [0.586, 8.077, 18.77], [0.596, 2.296, 18.769], [5.738, 10.024, 18.773], [3.164, 6.149, 18.774], [5.722, 4.198, 18.763], [3.171, 0.38, 18.762], [0.605, 11.0, 19.245], [0.588, 5.18, 19.251], [5.732, 1.341, 19.248], [3.17, 9.058, 19.24], [5.726, 7.111, 19.245], [3.161, 3.259, 19.252], [1.382, 9.32, 20.08], [1.372, 3.516, 20.098], [6.524, 11.249, 20.097], [3.944, 7.386, 20.087], [6.502, 5.434, 20.079], [3.945, 1.595, 20.096], [7.303, 9.578, 20.921], [7.292, 3.774, 20.935], [4.733, 11.505, 20.937], [2.153, 7.642, 20.903], [4.713, 5.692, 20.918], [2.156, 1.85, 20.954], [2.155, 10.541, 21.426], [2.152, 4.736, 21.42], [7.311, 0.905, 21.446], [4.715, 8.631, 21.414], [7.272, 6.675, 21.386], [4.73, 2.793, 21.438], [1.374, 0.639, 22.305], [1.359, 6.419, 22.212], [6.535, 2.556, 22.289], [3.948, 10.305, 22.262], [6.505, 8.35, 22.234], [3.952, 4.466, 22.253]]}}, {"contact_face": "(100)", "contact_strains_percent": [5.5, -0.7], "area_angstrom2": 89.1, "formula": "Ga55Ir30O75P48", "electron_barrier_eV": 1.07, "hole_barrier_eV": 1.17, "interface_energy_J_per_m2": -1.62, "rough_electron_barriers_at_the_semiconductors_upper_and_lower_faces_from_the_field_in_its_middle_eV": [1.36, 0.78], "k_mesh": [6, 2, 1], "largest_force_eV_per_angstrom": 0.052, "relaxation_settled": true, "thickest_mixed_layer_angstrom": 2.1, "contact_atoms": 105, "contact_atoms_over_3.6_angstrom_from_the_semiconductors": 53, "structure_from_the_learned_potential": {"lattice_angstrom": [[3.854, 3.854, 0.0], [-11.561, 11.561, 0.0], [-2.572, 5.19, 35.912]], "species": ["O", "O", "O", "O", "O", "O", "O", "O", "O", "O", "O", "O", "Ir", "Ir", "Ir", "Ir", "Ir", "Ir", "O", "O", "O", "O", "O", "O", "O", "O", "O", "O", "O", "O", "Ga", "Ga", "Ga", "Ga", "Ga", "Ga", "P", "O", "P", "P", "P", "O", "P", "P", "Ga", "Ga", "Ga", "Ga", "Ga", "Ga", "P", "P", "P", "P", "P", "P", "Ga", "Ga", "Ga", "Ga", "Ga", "Ga", "P", "P", "P", "P", "P", "P", "Ga", "Ga", "Ga", "Ga", "Ga", "Ga", "P", "P", "P", "P", "P", "P", "Ga", "Ga", "Ga", "Ga", "Ga", "Ga", "P", "P", "P", "P", "P", "P", "Ga", "Ga", "Ga", "Ga", "Ga", "Ga", "P", "P", "P", "P", "P", "P", "Ga", "Ga", "Ga", "Ga", "Ga", "Ga", "P", "P", "P", "P", "P", "P", "Ga", "Ga", "Ga", "Ga", "Ga", "Ga", "P", "P", "P", "P", "P", "P", "O", "Ga", "Ga", "Ga", "Ga", "Ga", "Ga", "O", "O", "O", "O", "O", "Ga", "O", "O", "O", "O", "O", "O", "O", "Ir", "Ir", "Ir", "Ir", "Ir", "Ir", "O", "O", "O", "O", "O", "O", "O", "O", "O", "O", "O", "O", "Ir", "Ir", "Ir", "Ir", "Ir", "Ir", "O", "O", "O", "O", "O", "O", "O", "O", "O", "O", "O", "O", "Ir", "Ir", "Ir", "Ir", "Ir", "Ir", "O", "O", "O", "O", "O", "O", "O", "O", "O", "O", "O", "O", "Ir", "Ir", "Ir", "Ir", "Ir", "Ir"], "cartesian_positions_angstrom": [[-8.202, 11.404, -15.571], [-5.011, 10.674, -15.569], [-5.632, 6.188, -15.564], [-2.434, 5.595, -15.561], [0.807, 4.989, -15.539], [0.16, 0.501, -15.507], [-6.94, 8.74, -14.985], [-6.252, 13.32, -14.981], [-0.465, 7.512, -14.966], [2.094, 2.467, -14.951], [-3.718, 8.124, -14.937], [-1.088, 3.075, -14.926], [-4.826, 12.05, -14.21], [-8.046, 12.761, -14.208], [-2.252, 6.943, -14.158], [1.014, 6.349, -14.154], [-5.494, 7.516, -14.139], [0.397, 1.862, -14.115], [-6.645, 11.507, -13.396], [-0.774, 5.814, -13.355], [-9.754, 12.27, -13.344], [-3.46, 10.836, -13.345], [2.483, 5.203, -13.236], [-4.001, 6.513, -13.215], [-2.623, 3.77, -12.548], [-8.416, 9.228, -12.562], [0.534, 3.225, -12.5], [-2.047, 8.052, -12.49], [-7.97, 14.031, -12.38], [-5.484, 8.43, -12.36], [-0.904, 4.382, -12.208], [2.254, 3.82, -12.077], [-7.624, 10.815, -11.974], [-3.796, 7.846, -11.631], [-0.385, 7.953, -11.617], [-7.213, 7.865, -11.607], [-8.025, 12.983, -11.15], [-9.435, 13.281, -10.548], [-0.415, 5.866, -10.347], [-3.747, 9.754, -10.226], [-3.972, 5.924, -10.199], [-6.969, 13.392, -10.109], [-7.414, 9.597, -10.006], [-0.786, 0.807, -9.711], [1.43, 6.034, -9.01], [1.354, 1.621, -8.859], [-9.408, 9.53, -8.863], [-2.133, 5.874, -8.829], [-5.806, 5.869, -8.806], [-5.536, 9.68, -8.748], [1.99, 3.74, -7.829], [-2.029, 3.894, -7.516], [-9.618, 11.447, -7.477], [-1.951, 7.76, -7.464], [-5.719, 11.573, -7.415], [-5.717, 7.743, -7.416], [-7.646, 7.725, -6.097], [-7.669, 11.558, -6.12], [-0.061, 7.724, -6.1], [-3.832, 7.713, -6.085], [-0.007, -0.054, -6.165], [-0.077, 3.869, -6.168], [-7.708, 9.634, -4.769], [-7.708, 13.488, -4.769], [-3.854, 5.781, -4.769], [-3.854, 9.634, -4.769], [0.0, 1.927, -4.769], [0.0, 5.781, -4.769], [-5.781, 5.781, -3.406], [-5.781, 9.634, -3.406], [1.927, 5.781, -3.406], [-1.927, 5.781, -3.406], [-9.634, 9.634, -3.406], [1.927, 1.927, -3.406], [-5.781, 7.708, -2.044], [-5.781, 11.561, -2.044], [-1.927, 3.854, -2.044], [-1.927, 7.708, -2.044], [-9.634, 11.561, -2.044], [1.927, 3.854, -2.044], [0.0, 7.708, -0.681], [-3.854, 7.708, -0.681], [0.0, 0.0, -0.681], [0.0, 3.854, -0.681], [-3.854, 11.561, -0.681], [-7.708, 11.561, -0.681], [-3.854, 5.781, 0.681], [-3.854, 9.634, 0.681], [0.0, 1.927, 0.681], [0.0, 5.781, 0.681], [-7.708, 9.634, 0.681], [-7.708, 13.488, 0.681], [1.927, 5.781, 2.044], [-1.927, 5.781, 2.044], [-9.634, 9.634, 2.044], [1.927, 1.927, 2.044], [-5.781, 5.781, 2.044], [-5.781, 9.634, 2.044], [-1.927, 3.854, 3.406], [-1.927, 7.708, 3.406], [-9.634, 11.561, 3.406], [1.927, 3.854, 3.406], [-5.781, 7.708, 3.406], [-5.781, 11.561, 3.406], [0.0, 0.0, 4.769], [0.0, 3.854, 4.769], [-3.854, 11.561, 4.769], [-7.708, 11.561, 4.769], [0.0, 7.708, 4.769], [-3.854, 7.708, 4.769], [-0.01, 1.971, 6.113], [0.041, 5.786, 6.224], [-7.78, 9.65, 6.16], [-7.715, 13.418, 6.039], [-3.811, 5.797, 6.179], [-3.841, 9.642, 6.114], [-9.619, 13.414, 7.377], [-5.791, 9.7, 7.422], [-5.906, 13.434, 7.5], [-1.925, 9.632, 7.52], [-1.855, 2.097, 7.626], [-1.878, 5.847, 7.655], [2.667, 3.807, 8.523], [-10.412, 11.499, 8.735], [-5.771, 7.804, 8.768], [-5.838, 11.517, 8.896], [-2.109, 3.981, 9.061], [-1.912, 7.833, 9.041], [2.0, 3.457, 9.875], [-7.635, 7.68, 10.151], [-3.933, 7.675, 10.245], [-4.12, 4.795, 10.765], [-0.998, 4.456, 11.052], [-6.667, 10.663, 11.038], [-10.013, 11.056, 11.08], [-5.126, 6.378, 11.151], [-2.438, 5.612, 11.476], [0.68, 5.098, 11.541], [-8.257, 11.49, 11.502], [-4.868, 10.777, 11.514], [2.21, 4.08, 11.623], [0.158, 0.593, 11.622], [-6.962, 8.835, 11.671], [-6.309, 13.285, 11.988], [-3.602, 8.232, 12.007], [-1.14, 2.988, 12.187], [-0.506, 7.499, 12.16], [2.064, 2.394, 12.277], [-5.381, 7.65, 12.838], [-2.273, 7.0, 12.963], [-4.782, 12.202, 12.946], [0.911, 6.404, 13.062], [-8.031, 12.819, 13.042], [0.324, 1.902, 13.122], [2.361, 5.08, 13.743], [-6.534, 11.61, 13.752], [-3.31, 11.023, 13.708], [-4.018, 6.514, 13.766], [-0.824, 5.846, 13.858], [-9.77, 12.275, 13.895], [-5.281, 9.072, 14.229], [-8.482, 9.739, 14.316], [-2.074, 8.435, 14.294], [-7.839, 14.192, 14.404], [-2.717, 3.94, 14.396], [0.47, 3.282, 14.459], [-9.946, 10.855, 15.212], [-6.726, 10.222, 15.134], [2.236, 3.779, 15.246], [-4.193, 5.12, 15.157], [-0.979, 4.464, 15.233], [-3.529, 9.616, 15.084], [-4.98, 10.76, 15.949], [-5.657, 6.29, 15.963], [-8.186, 11.376, 16.012], [0.78, 4.991, 16.052], [0.139, 0.459, 16.052], [-2.45, 5.658, 16.015], [-6.278, 13.294, 16.545], [-6.919, 8.831, 16.506], [2.065, 2.38, 16.601], [-0.502, 7.579, 16.536], [-1.15, 3.055, 16.585], [-3.715, 8.221, 16.482], [-4.81, 12.136, 17.346], [-5.455, 7.681, 17.334], [-8.029, 12.763, 17.382], [0.956, 6.4, 17.397], [0.311, 1.863, 17.404], [-2.251, 7.065, 17.359], [-6.558, 11.596, 18.178], [-3.341, 10.996, 18.173], [-9.782, 12.23, 18.21], [-0.804, 5.895, 18.21], [2.413, 5.205, 18.224], [-3.993, 6.539, 18.181], [-8.494, 9.657, 18.737], [-5.261, 9.06, 18.72], [-7.866, 14.148, 18.749], [-2.721, 3.96, 18.751], [0.478, 3.281, 18.745], [-2.057, 8.466, 18.725], [-9.967, 10.823, 19.57], [-6.737, 10.211, 19.552], [2.233, 3.78, 19.564], [-4.168, 5.161, 19.563], [-0.973, 4.488, 19.572], [-3.52, 9.621, 19.562]]}, "structure_relaxed_in_r2scan": {"lattice_angstrom": [[3.854, 3.854, 0.0], [-11.561, 11.561, 0.0], [-2.576, 5.202, 35.866]], "species": ["O", "O", "O", "O", "O", "O", "O", "O", "O", "O", "O", "O", "Ir", "Ir", "Ir", "Ir", "Ir", "Ir", "O", "O", "O", "O", "O", "O", "O", "O", "O", "O", "O", "O", "Ga", "Ga", "Ga", "Ga", "Ga", "Ga", "P", "O", "P", "P", "P", "O", "P", "P", "Ga", "Ga", "Ga", "Ga", "Ga", "Ga", "P", "P", "P", "P", "P", "P", "Ga", "Ga", "Ga", "Ga", "Ga", "Ga", "P", "P", "P", "P", "P", "P", "Ga", "Ga", "Ga", "Ga", "Ga", "Ga", "P", "P", "P", "P", "P", "P", "Ga", "Ga", "Ga", "Ga", "Ga", "Ga", "P", "P", "P", "P", "P", "P", "Ga", "Ga", "Ga", "Ga", "Ga", "Ga", "P", "P", "P", "P", "P", "P", "Ga", "Ga", "Ga", "Ga", "Ga", "Ga", "P", "P", "P", "P", "P", "P", "Ga", "Ga", "Ga", "Ga", "Ga", "Ga", "P", "P", "P", "P", "P", "P", "O", "Ga", "Ga", "Ga", "Ga", "Ga", "Ga", "O", "O", "O", "O", "O", "Ga", "O", "O", "O", "O", "O", "O", "O", "Ir", "Ir", "Ir", "Ir", "Ir", "Ir", "O", "O", "O", "O", "O", "O", "O", "O", "O", "O", "O", "O", "Ir", "Ir", "Ir", "Ir", "Ir", "Ir", "O", "O", "O", "O", "O", "O", "O", "O", "O", "O", "O", "O", "Ir", "Ir", "Ir", "Ir", "Ir", "Ir", "O", "O", "O", "O", "O", "O", "O", "O", "O", "O", "O", "O", "Ir", "Ir", "Ir", "Ir", "Ir", "Ir"], "cartesian_positions_angstrom": [[-8.208, 11.388, -15.546], [-5.014, 10.65, -15.556], [-5.635, 6.168, -15.547], [-2.436, 5.579, -15.552], [0.8, 4.981, -15.525], [0.163, 0.502, -15.502], [-6.946, 8.724, -14.973], [-6.274, 13.303, -14.961], [-0.468, 7.501, -14.962], [2.104, 2.466, -14.932], [-3.722, 8.105, -14.93], [-1.093, 3.069, -14.903], [-4.833, 12.044, -14.215], [-8.047, 12.765, -14.19], [-2.265, 6.941, -14.163], [1.004, 6.349, -14.147], [-5.505, 7.519, -14.145], [0.4, 1.87, -14.113], [-6.638, 11.488, -13.409], [-0.788, 5.802, -13.372], [-9.763, 12.265, -13.36], [-3.467, 10.82, -13.346], [2.478, 5.196, -13.236], [-4.011, 6.477, -13.201], [-2.628, 3.77, -12.536], [-8.424, 9.23, -12.56], [0.533, 3.229, -12.489], [-2.067, 8.071, -12.499], [-7.983, 14.043, -12.373], [-5.485, 8.44, -12.357], [-0.904, 4.382, -12.227], [2.249, 3.819, -12.084], [-7.617, 10.808, -12.0], [-3.81, 7.827, -11.663], [-0.399, 8.028, -11.672], [-7.224, 7.88, -11.638], [-8.019, 12.979, -11.157], [-9.442, 13.238, -10.556], [-0.446, 5.913, -10.378], [-3.757, 9.758, -10.25], [-3.981, 5.938, -10.181], [-6.996, 13.429, -10.097], [-7.425, 9.604, -10.005], [-0.825, 0.824, -9.658], [1.418, 6.147, -9.101], [1.385, 1.593, -8.86], [-9.419, 9.521, -8.878], [-2.135, 5.889, -8.817], [-5.832, 5.869, -8.808], [-5.54, 9.671, -8.762], [2.019, 3.687, -7.823], [-2.03, 3.918, -7.508], [-9.611, 11.42, -7.469], [-1.963, 7.773, -7.457], [-5.72, 11.563, -7.426], [-5.729, 7.743, -7.421], [-7.657, 7.726, -6.101], [-7.667, 11.559, -6.123], [-0.066, 7.721, -6.101], [-3.848, 7.71, -6.086], [-0.0, -0.06, -6.165], [-0.04, 3.878, -6.202], [-7.708, 9.634, -4.769], [-7.708, 13.488, -4.769], [-3.854, 5.781, -4.769], [-3.854, 9.634, -4.769], [0.0, 1.927, -4.769], [0.0, 5.781, -4.769], [-5.781, 5.781, -3.406], [-5.781, 9.634, -3.406], [1.927, 5.781, -3.406], [-1.927, 5.781, -3.406], [-9.634, 9.634, -3.406], [1.927, 1.927, -3.406], [-5.781, 7.708, -2.044], [-5.781, 11.561, -2.044], [-1.927, 3.854, -2.044], [-1.927, 7.708, -2.044], [-9.634, 11.561, -2.044], [1.927, 3.854, -2.044], [0.0, 7.708, -0.681], [-3.854, 7.708, -0.681], [0.0, 0.0, -0.681], [0.0, 3.854, -0.681], [-3.854, 11.561, -0.681], [-7.708, 11.561, -0.681], [-3.854, 5.781, 0.681], [-3.854, 9.634, 0.681], [0.0, 1.927, 0.681], [0.0, 5.781, 0.681], [-7.708, 9.634, 0.681], [-7.708, 13.488, 0.681], [1.927, 5.781, 2.044], [-1.927, 5.781, 2.044], [-9.634, 9.634, 2.044], [1.927, 1.927, 2.044], [-5.781, 5.781, 2.044], [-5.781, 9.634, 2.044], [-1.927, 3.854, 3.406], [-1.927, 7.708, 3.406], [-9.634, 11.561, 3.406], [1.927, 3.854, 3.406], [-5.781, 7.708, 3.406], [-5.781, 11.561, 3.406], [0.0, 0.0, 4.769], [0.0, 3.854, 4.769], [-3.854, 11.561, 4.769], [-7.708, 11.561, 4.769], [0.0, 7.708, 4.769], [-3.854, 7.708, 4.769], [-0.009, 1.969, 6.104], [0.051, 5.79, 6.213], [-7.782, 9.651, 6.153], [-7.723, 13.42, 6.038], [-3.804, 5.799, 6.183], [-3.834, 9.644, 6.118], [-9.626, 13.424, 7.382], [-5.794, 9.696, 7.417], [-5.912, 13.447, 7.497], [-1.918, 9.63, 7.533], [-1.844, 2.093, 7.617], [-1.861, 5.855, 7.658], [2.677, 3.81, 8.541], [-10.41, 11.517, 8.739], [-5.777, 7.814, 8.786], [-5.839, 11.527, 8.881], [-2.066, 3.975, 9.045], [-1.906, 7.83, 9.064], [2.043, 3.428, 9.895], [-7.643, 7.679, 10.174], [-3.941, 7.664, 10.277], [-4.109, 4.786, 10.787], [-1.003, 4.444, 11.067], [-6.672, 10.655, 11.032], [-10.011, 11.057, 11.102], [-5.124, 6.355, 11.149], [-2.436, 5.592, 11.486], [0.678, 5.076, 11.551], [-8.254, 11.483, 11.495], [-4.883, 10.754, 11.519], [2.207, 4.065, 11.645], [0.155, 0.578, 11.635], [-6.98, 8.832, 11.674], [-6.309, 13.286, 12.004], [-3.607, 8.234, 12.035], [-1.144, 2.982, 12.201], [-0.505, 7.504, 12.192], [2.064, 2.382, 12.292], [-5.38, 7.64, 12.844], [-2.269, 6.996, 12.971], [-4.79, 12.19, 12.94], [0.908, 6.391, 13.068], [-8.034, 12.809, 13.05], [0.323, 1.89, 13.128], [2.356, 5.073, 13.739], [-6.54, 11.606, 13.756], [-3.323, 11.015, 13.698], [-4.016, 6.507, 13.761], [-0.823, 5.843, 13.858], [-9.776, 12.268, 13.898], [-5.297, 9.074, 14.227], [-8.5, 9.736, 14.31], [-2.076, 8.439, 14.29], [-7.854, 14.185, 14.414], [-2.716, 3.933, 14.4], [0.467, 3.275, 14.467], [-9.958, 10.85, 15.209], [-6.741, 10.217, 15.125], [2.228, 3.778, 15.25], [-4.194, 5.118, 15.152], [-0.979, 4.462, 15.229], [-3.537, 9.617, 15.071], [-4.989, 10.743, 15.932], [-5.657, 6.284, 15.942], [-8.196, 11.359, 16.004], [0.779, 4.98, 16.048], [0.132, 0.446, 16.048], [-2.45, 5.648, 16.006], [-6.291, 13.284, 16.531], [-6.932, 8.82, 16.487], [2.059, 2.376, 16.6], [-0.5, 7.578, 16.528], [-1.15, 3.05, 16.574], [-3.717, 8.225, 16.468], [-4.822, 12.131, 17.324], [-5.462, 7.683, 17.311], [-8.041, 12.757, 17.367], [0.95, 6.403, 17.382], [0.302, 1.862, 17.394], [-2.256, 7.069, 17.34], [-6.572, 11.595, 18.156], [-3.352, 10.992, 18.14], [-9.797, 12.224, 18.191], [-0.812, 5.897, 18.189], [2.401, 5.207, 18.206], [-4.004, 6.549, 18.155], [-8.506, 9.661, 18.711], [-5.271, 9.069, 18.693], [-7.879, 14.15, 18.732], [-2.732, 3.978, 18.726], [0.462, 3.29, 18.733], [-2.065, 8.476, 18.706], [-9.976, 10.814, 19.545], [-6.747, 10.206, 19.522], [2.224, 3.777, 19.542], [-4.174, 5.169, 19.535], [-0.983, 4.49, 19.551], [-3.529, 9.62, 19.533]]}}, {"contact_face": "(111)", "contact_strains_percent": [5.2, -0.7], "area_angstrom2": 89.1, "formula": "Ga54Ir26O69P51", "electron_barrier_eV": 1.6, "hole_barrier_eV": 0.64, "interface_energy_J_per_m2": -1.52, "rough_electron_barriers_at_the_semiconductors_upper_and_lower_faces_from_the_field_in_its_middle_eV": [1.47, 1.72], "k_mesh": [6, 2, 1], "largest_force_eV_per_angstrom": 0.108, "relaxation_settled": true, "thickest_mixed_layer_angstrom": 3.9, "contact_atoms": 95, "contact_atoms_over_3.6_angstrom_from_the_semiconductors": 34, "structure_from_the_learned_potential": {"lattice_angstrom": [[3.854, 3.854, 0.0], [-11.561, 11.561, 0.0], [-4.106, 0.417, 35.567]], "species": ["O", "O", "O", "O", "Ir", "O", "Ir", "Ir", "O", "O", "O", "O", "O", "O", "O", "Ga", "Ir", "Ir", "O", "O", "O", "O", "O", "Ga", "O", "O", "Ga", "Ga", "O", "Ga", "Ga", "O", "P", "P", "P", "O", "P", "P", "P", "Ga", "Ga", "Ga", "Ga", "Ga", "Ga", "P", "P", "P", "P", "P", "P", "Ga", "Ga", "Ga", "Ga", "Ga", "Ga", "P", "P", "P", "P", "P", "P", "Ga", "Ga", "Ga", "Ga", "Ga", "Ga", "P", "P", "P", "P", "P", "P", "Ga", "Ga", "Ga", "Ga", "Ga", "Ga", "P", "P", "P", "P", "P", "P", "Ga", "Ga", "Ga", "Ga", "Ga", "Ga", "P", "P", "P", "P", "P", "P", "Ga", "Ga", "Ga", "Ga", "Ga", "Ga", "P", "P", "P", "P", "P", "P", "Ga", "Ga", "Ga", "Ga", "Ga", "Ga", "P", "P", "P", "P", "P", "P", "Ga", "Ga", "Ga", "Ga", "Ga", "O", "O", "P", "O", "O", "O", "O", "O", "Ga", "O", "O", "O", "O", "P", "P", "Ir", "Ir", "Ir", "O", "O", "O", "O", "O", "Ir", "O", "Ir", "O", "O", "Ir", "O", "O", "O", "O", "Ir", "Ir", "Ir", "O", "O", "O", "O", "O", "O", "Ir", "Ir", "Ir", "O", "O", "O", "O", "O", "O", "Ir", "Ir", "Ir", "O", "O", "O", "O", "O", "O", "Ir", "Ir", "Ir", "O", "O", "O", "O", "O", "O", "Ir", "Ir", "Ir"], "cartesian_positions_angstrom": [[1.778, 1.908, -15.153], [-0.717, 7.055, -15.026], [-7.183, 8.418, -15.031], [0.859, 4.687, -14.926], [-1.101, 5.036, -14.846], [-5.571, 6.122, -14.823], [-3.676, 10.353, -14.818], [-10.047, 11.51, -14.787], [-5.635, 10.698, -14.732], [-0.472, 0.485, -14.772], [-2.932, 5.654, -14.745], [-8.083, 11.293, -14.622], [-6.39, 13.464, -14.599], [-1.316, 3.143, -14.669], [-3.742, 8.296, -14.482], [-1.743, 8.284, -14.096], [1.907, 3.336, -13.91], [-6.936, 9.678, -13.567], [-3.579, 10.274, -12.928], [-8.275, 13.95, -12.913], [-0.942, 4.898, -12.783], [-10.047, 11.707, -12.663], [-1.652, 8.046, -12.353], [-4.774, 8.925, -12.579], [-8.35, 8.8, -12.24], [1.934, 4.432, -12.231], [-8.433, 12.36, -12.042], [-1.557, 6.362, -11.856], [-7.263, 10.863, -11.758], [3.741, 3.864, -11.632], [0.232, 4.153, -11.458], [-3.334, 5.899, -11.353], [-7.999, 9.6, -10.979], [-0.018, 2.054, -10.328], [-3.822, 8.687, -10.241], [-6.886, 8.951, -10.128], [-7.89, 13.598, -10.126], [-0.121, 5.955, -10.021], [-3.76, 6.438, -9.947], [-9.667, 9.66, -9.134], [-1.95, 9.547, -8.985], [-1.9, 2.074, -8.907], [1.789, 2.017, -8.808], [-5.573, 9.406, -8.837], [-1.899, 5.852, -8.563], [-5.732, 11.534, -7.704], [-9.633, 11.53, -7.592], [1.911, 3.958, -7.499], [-5.834, 7.578, -7.443], [-1.935, 3.863, -7.395], [-1.88, 7.811, -7.36], [-7.766, 7.699, -6.149], [-7.679, 11.558, -6.227], [0.025, 7.713, -6.055], [-3.876, 7.703, -6.112], [0.012, -0.01, -6.166], [0.026, 3.87, -6.11], [-7.708, 9.634, -4.769], [-7.708, 13.488, -4.769], [-3.854, 5.781, -4.769], [-3.854, 9.634, -4.769], [0.0, 1.927, -4.769], [0.0, 5.781, -4.769], [-5.781, 5.781, -3.406], [-5.781, 9.634, -3.406], [1.927, 5.781, -3.406], [-1.927, 5.781, -3.406], [-9.634, 9.634, -3.406], [1.927, 1.927, -3.406], [-5.781, 7.708, -2.044], [-5.781, 11.561, -2.044], [-1.927, 3.854, -2.044], [-1.927, 7.708, -2.044], [-9.634, 11.561, -2.044], [1.927, 3.854, -2.044], [0.0, 7.708, -0.681], [-3.854, 7.708, -0.681], [0.0, 0.0, -0.681], [0.0, 3.854, -0.681], [-3.854, 11.561, -0.681], [-7.708, 11.561, -0.681], [-3.854, 5.781, 0.681], [-3.854, 9.634, 0.681], [0.0, 1.927, 0.681], [0.0, 5.781, 0.681], [-7.708, 9.634, 0.681], [-7.708, 13.488, 0.681], [1.927, 5.781, 2.044], [-1.927, 5.781, 2.044], [-9.634, 9.634, 2.044], [1.927, 1.927, 2.044], [-5.781, 5.781, 2.044], [-5.781, 9.634, 2.044], [-1.927, 3.854, 3.406], [-1.927, 7.708, 3.406], [-9.634, 11.561, 3.406], [1.927, 3.854, 3.406], [-5.781, 7.708, 3.406], [-5.781, 11.561, 3.406], [0.0, 0.0, 4.769], [0.0, 3.854, 4.769], [-3.854, 11.561, 4.769], [-7.708, 11.561, 4.769], [0.0, 7.708, 4.769], [-3.854, 7.708, 4.769], [0.008, 1.932, 6.11], [0.031, 5.773, 6.137], [-7.672, 9.628, 6.127], [-7.682, 13.488, 6.166], [-3.927, 5.782, 6.094], [-3.883, 9.639, 6.138], [-1.989, 5.64, 7.375], [-9.556, 9.664, 7.502], [-5.816, 5.81, 7.492], [-5.791, 9.618, 7.527], [1.898, 2.081, 7.51], [2.007, 5.73, 7.581], [-2.092, 7.657, 8.71], [-9.591, 11.667, 8.769], [-1.732, 3.88, 8.841], [-5.65, 11.525, 8.892], [-5.814, 7.693, 8.987], [1.888, 3.853, 9.044], [0.027, 7.286, 9.434], [-7.656, 11.926, 9.984], [-7.61, 15.136, 10.102], [-3.844, 7.949, 10.243], [-3.852, 11.132, 10.424], [-7.159, 13.421, 10.927], [-3.401, 9.488, 11.211], [-0.112, 5.931, 11.29], [-8.12, 10.881, 11.446], [-0.404, 4.435, 11.663], [1.426, 5.944, 11.744], [-5.835, 9.864, 11.843], [3.503, 3.94, 11.894], [1.62, 3.904, 11.982], [-3.128, 5.195, 11.937], [-7.885, 8.437, 11.973], [-1.022, 6.921, 12.037], [1.273, 2.098, 12.106], [-7.308, 9.898, 12.233], [-4.109, 6.114, 12.647], [-4.625, 8.447, 12.701], [-7.146, 14.028, 12.904], [-1.879, 3.682, 12.99], [-4.988, 5.243, 13.659], [-3.358, 7.092, 13.791], [-7.585, 10.144, 13.743], [1.411, 3.868, 13.874], [-6.053, 12.494, 13.975], [-1.277, 6.969, 14.034], [-8.477, 13.042, 14.009], [1.142, 1.912, 14.033], [-0.817, 2.289, 14.028], [-5.975, 7.791, 14.089], [-7.98, 8.12, 14.082], [0.65, 6.728, 14.206], [-10.727, 11.47, 14.34], [-4.437, 10.059, 14.288], [-1.56, 5.056, 14.335], [-7.434, 11.729, 15.181], [-4.913, 6.559, 15.267], [1.625, 5.284, 15.215], [1.045, 1.648, 16.044], [-7.994, 8.015, 16.053], [-1.548, 6.801, 16.021], [2.636, 3.929, 16.323], [-6.411, 10.35, 16.288], [-3.786, 5.195, 16.305], [-10.822, 11.238, 16.316], [-4.454, 9.907, 16.3], [-1.79, 4.811, 16.302], [-8.872, 10.805, 16.286], [-2.479, 9.504, 16.311], [0.179, 4.422, 16.331], [-7.289, 13.116, 16.541], [-4.752, 7.96, 16.584], [-2.061, 2.84, 16.543], [-7.83, 9.481, 17.406], [-1.388, 8.185, 17.398], [1.198, 3.036, 17.417], [-10.921, 11.012, 18.331], [-4.487, 9.704, 18.307], [-1.913, 4.547, 18.267], [-9.331, 13.256, 18.519], [-6.745, 8.163, 18.568], [-0.334, 6.845, 18.484], [-7.354, 12.893, 18.537], [-4.788, 7.72, 18.536], [-2.208, 2.564, 18.49], [-5.385, 12.46, 18.556], [-2.832, 7.29, 18.472], [-0.242, 2.159, 18.521], [-7.704, 10.912, 18.745], [-5.14, 5.738, 18.768], [1.337, 4.425, 18.788], [-4.288, 11.115, 19.673], [-1.779, 6.023, 19.608], [-10.767, 12.468, 19.72]]}, "structure_relaxed_in_r2scan": {"lattice_angstrom": [[3.854, 3.854, 0.0], [-11.561, 11.561, 0.0], [-4.077, 0.411, 35.511]], "species": ["O", "O", "O", "O", "Ir", "O", "Ir", "Ir", "O", "O", "O", "O", "O", "O", "O", "Ga", "Ir", "Ir", "O", "O", "O", "O", "O", "Ga", "O", "O", "Ga", "Ga", "O", "Ga", "Ga", "O", "P", "P", "P", "O", "P", "P", "P", "Ga", "Ga", "Ga", "Ga", "Ga", "Ga", "P", "P", "P", "P", "P", "P", "Ga", "Ga", "Ga", "Ga", "Ga", "Ga", "P", "P", "P", "P", "P", "P", "Ga", "Ga", "Ga", "Ga", "Ga", "Ga", "P", "P", "P", "P", "P", "P", "Ga", "Ga", "Ga", "Ga", "Ga", "Ga", "P", "P", "P", "P", "P", "P", "Ga", "Ga", "Ga", "Ga", "Ga", "Ga", "P", "P", "P", "P", "P", "P", "Ga", "Ga", "Ga", "Ga", "Ga", "Ga", "P", "P", "P", "P", "P", "P", "Ga", "Ga", "Ga", "Ga", "Ga", "Ga", "P", "P", "P", "P", "P", "P", "Ga", "Ga", "Ga", "Ga", "Ga", "O", "O", "P", "O", "O", "O", "O", "O", "Ga", "O", "O", "O", "O", "P", "P", "Ir", "Ir", "Ir", "O", "O", "O", "O", "O", "Ir", "O", "Ir", "O", "O", "Ir", "O", "O", "O", "O", "Ir", "Ir", "Ir", "O", "O", "O", "O", "O", "O", "Ir", "Ir", "Ir", "O", "O", "O", "O", "O", "O", "Ir", "Ir", "Ir", "O", "O", "O", "O", "O", "O", "Ir", "Ir", "Ir", "O", "O", "O", "O", "O", "O", "Ir", "Ir", "Ir"], "cartesian_positions_angstrom": [[1.724, 1.914, -15.137], [-0.779, 7.036, -15.035], [-7.179, 8.428, -15.035], [0.81, 4.692, -14.905], [-1.148, 5.033, -14.856], [-5.593, 6.106, -14.837], [-3.682, 10.346, -14.817], [-10.076, 11.507, -14.782], [-5.639, 10.709, -14.716], [-0.522, 0.457, -14.794], [-3.002, 5.57, -14.779], [-8.125, 11.306, -14.641], [-6.419, 13.467, -14.584], [-1.392, 3.135, -14.646], [-3.739, 8.281, -14.472], [-1.749, 8.291, -14.081], [1.877, 3.35, -13.889], [-6.91, 9.671, -13.559], [-3.601, 10.267, -12.916], [-8.313, 13.931, -12.927], [-0.958, 4.892, -12.804], [-10.08, 11.7, -12.663], [-1.621, 8.054, -12.346], [-4.778, 8.9, -12.583], [-8.341, 8.814, -12.243], [1.961, 4.468, -12.212], [-8.459, 12.348, -12.049], [-1.512, 6.368, -11.851], [-7.252, 10.877, -11.786], [3.732, 3.839, -11.63], [0.237, 4.141, -11.497], [-3.298, 5.92, -11.375], [-7.984, 9.616, -10.988], [0.002, 2.055, -10.349], [-3.826, 8.679, -10.223], [-6.875, 8.98, -10.134], [-7.885, 13.575, -10.119], [-0.103, 5.935, -10.025], [-3.75, 6.435, -9.969], [-9.659, 9.674, -9.124], [-1.945, 9.552, -8.991], [-1.883, 2.072, -8.917], [1.791, 2.023, -8.804], [-5.577, 9.41, -8.824], [-1.903, 5.85, -8.574], [-5.727, 11.534, -7.701], [-9.64, 11.541, -7.584], [1.917, 3.964, -7.502], [-5.827, 7.572, -7.442], [-1.929, 3.863, -7.406], [-1.873, 7.808, -7.368], [-7.759, 7.697, -6.146], [-7.679, 11.56, -6.226], [0.029, 7.711, -6.061], [-3.868, 7.702, -6.113], [0.011, -0.011, -6.161], [0.027, 3.872, -6.113], [-7.708, 9.634, -4.769], [-7.708, 13.488, -4.769], [-3.854, 5.781, -4.769], [-3.854, 9.634, -4.769], [0.0, 1.927, -4.769], [0.0, 5.781, -4.769], [-5.781, 5.781, -3.406], [-5.781, 9.634, -3.406], [1.927, 5.781, -3.406], [-1.927, 5.781, -3.406], [-9.634, 9.634, -3.406], [1.927, 1.927, -3.406], [-5.781, 7.708, -2.044], [-5.781, 11.561, -2.044], [-1.927, 3.854, -2.044], [-1.927, 7.708, -2.044], [-9.634, 11.561, -2.044], [1.927, 3.854, -2.044], [0.0, 7.708, -0.681], [-3.854, 7.708, -0.681], [0.0, 0.0, -0.681], [0.0, 3.854, -0.681], [-3.854, 11.561, -0.681], [-7.708, 11.561, -0.681], [-3.854, 5.781, 0.681], [-3.854, 9.634, 0.681], [0.0, 1.927, 0.681], [0.0, 5.781, 0.681], [-7.708, 9.634, 0.681], [-7.708, 13.488, 0.681], [1.927, 5.781, 2.044], [-1.927, 5.781, 2.044], [-9.634, 9.634, 2.044], [1.927, 1.927, 2.044], [-5.781, 5.781, 2.044], [-5.781, 9.634, 2.044], [-1.927, 3.854, 3.406], [-1.927, 7.708, 3.406], [-9.634, 11.561, 3.406], [1.927, 3.854, 3.406], [-5.781, 7.708, 3.406], [-5.781, 11.561, 3.406], [0.0, 0.0, 4.769], [0.0, 3.854, 4.769], [-3.854, 11.561, 4.769], [-7.708, 11.561, 4.769], [0.0, 7.708, 4.769], [-3.854, 7.708, 4.769], [0.006, 1.934, 6.115], [0.035, 5.774, 6.14], [-7.675, 9.63, 6.131], [-7.684, 13.488, 6.167], [-3.913, 5.784, 6.104], [-3.873, 9.638, 6.149], [-1.976, 5.629, 7.386], [-9.561, 9.664, 7.506], [-5.804, 5.818, 7.505], [-5.79, 9.612, 7.529], [1.901, 2.075, 7.508], [1.998, 5.723, 7.574], [-2.071, 7.658, 8.727], [-9.586, 11.668, 8.783], [-1.721, 3.859, 8.854], [-5.64, 11.519, 8.893], [-5.814, 7.702, 9.018], [1.897, 3.852, 9.039], [0.039, 7.26, 9.44], [-7.636, 11.932, 9.98], [-7.601, 15.137, 10.118], [-3.824, 7.965, 10.248], [-3.862, 11.138, 10.433], [-7.14, 13.422, 10.931], [-3.414, 9.496, 11.234], [-0.113, 5.917, 11.308], [-8.121, 10.892, 11.438], [-0.417, 4.431, 11.696], [1.428, 5.931, 11.749], [-5.851, 9.861, 11.865], [3.503, 3.922, 11.917], [1.615, 3.904, 11.988], [-3.123, 5.211, 11.958], [-7.91, 8.451, 11.978], [-1.016, 6.925, 12.036], [1.267, 2.096, 12.103], [-7.33, 9.905, 12.235], [-4.103, 6.121, 12.672], [-4.632, 8.498, 12.788], [-7.162, 14.018, 12.895], [-1.882, 3.664, 13.002], [-4.977, 5.239, 13.667], [-3.382, 7.117, 13.824], [-7.608, 10.138, 13.745], [1.426, 3.862, 13.873], [-6.077, 12.498, 13.955], [-1.278, 6.97, 14.034], [-8.488, 13.057, 14.037], [1.134, 1.91, 14.035], [-0.818, 2.281, 14.039], [-5.988, 7.787, 14.122], [-8.003, 8.123, 14.061], [0.642, 6.699, 14.206], [-10.732, 11.455, 14.343], [-4.429, 10.03, 14.232], [-1.588, 5.056, 14.337], [-7.443, 11.73, 15.166], [-4.92, 6.551, 15.259], [1.622, 5.276, 15.217], [1.04, 1.638, 16.042], [-8.022, 7.99, 16.033], [-1.539, 6.795, 16.019], [2.636, 3.926, 16.314], [-6.422, 10.341, 16.248], [-3.799, 5.212, 16.293], [-10.818, 11.242, 16.3], [-4.471, 9.89, 16.267], [-1.8, 4.815, 16.294], [-8.866, 10.819, 16.267], [-2.497, 9.487, 16.272], [0.174, 4.412, 16.314], [-7.272, 13.122, 16.523], [-4.756, 7.955, 16.554], [-2.066, 2.851, 16.528], [-7.83, 9.476, 17.372], [-1.402, 8.184, 17.367], [1.198, 3.03, 17.398], [-10.909, 11.009, 18.306], [-4.506, 9.691, 18.257], [-1.928, 4.546, 18.252], [-9.32, 13.264, 18.498], [-6.746, 8.14, 18.505], [-0.347, 6.847, 18.46], [-7.336, 12.891, 18.501], [-4.805, 7.711, 18.493], [-2.216, 2.559, 18.464], [-5.376, 12.461, 18.522], [-2.845, 7.298, 18.452], [-0.24, 2.161, 18.502], [-7.688, 10.92, 18.704], [-5.154, 5.748, 18.708], [1.343, 4.422, 18.745], [-4.287, 11.111, 19.625], [-1.801, 6.032, 19.585], [-10.76, 12.475, 19.692]]}}], "notes_on_the_results": {"notes": ["at hole barriers under 0.22 eV the Fermi level is inside r²SCAN's own valence band, whose holes may hold the barrier up", "in all of its cells the two crystals have mixed, so the interface isn't abrupt: the barrier there is that of the mixed layer found, and not of the contact's own crystal and face, and the interface energy includes the heat of that reaction, as far as this thin cell and short search let it go", "the search could add or remove atoms at the chemical potentials given, as if from a reservoir, and the interface energy includes what that gained; had the two crystals been their only source, with pure elements left over, the same cells would give −0.38 J/m², or less if those elements reacted in turn"]}, "run_times": ["structure search with the learned potential PET-MAD, 6 runs (187 to 220 atoms): 641 to 1,248 s each on 16 vCPUs (AMD EPYC, Intel Xeon).", "r²SCAN relaxation in our DFT code, 4 runs (199 to 220 atoms): 184 to 734 s each on 16 vCPUs (AMD EPYC, Intel Xeon).", "r²SCAN single point in our DFT code (199 atoms): 921 s on 16 vCPUs (AMD EPYC).", "r²SCAN single point in our DFT code, 3 runs (200 to 220 atoms): 211 to 280 s each on 16 vCPUs (AMD EPYC)."]}